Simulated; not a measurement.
{"material": "amorphous Al₂Ge₂O₇ on 4H-SiC", "family": "amorphous insulators on GaN and silicon carbide", "design": {"channel": "4H-SiC", "host": "Ge", "guest": "Al", "share": 0.5, "nitrogen": 0}, "what": "band alignment of amorphous Al₂Ge₂O₇ on 4H-SiC(0001)", "method": "The line-up is the mean of 10 stacks in r²SCAN, and the insulator's edges are the median of 6 vibrating cells in dielectric-dependent PBE0. All were quenched with the learned potential PET-MAD. The channel's edges are HSE06's, with spin–orbit coupling. The code is our DFT code, but for the channel's lattice and spin–orbit shift and the permittivity, which are VASP's. The interfaces are abrupt, with no interlayer. A stack has a gap if r²SCAN gives it over 0.3 eV at its one k-point. The others are averaged in, and the barriers are unsound if they are the majority. The optical permittivity is from r²SCAN in VASP.", "check_against_measurements": {"summary": "Barriers for holes were compared with 18 photoemission values from three groups, mostly of simple oxides on GaN. A change of insulator within one group's values was 0.63 eV off, against 1.03 eV for predicting no change, but among the metal oxides alone it was hardly better than predicting no change. Barriers for electrons failed the same check (1.6 eV off, no better than no change), and oxynitrides, the interface's own dipole and the other properties are unchecked.", "properties": {"barrier for holes": {"bar": "missed, with an error in a change of 0.63 eV, where 0.5 was allowed and predicting no change gives 1.03", "least_change_taken_as_resolved": "0.65 eV"}}, "failed": {"barrier for electrons": "an error in a change of 1.63 eV, against a bar of 0.50 and 1.60 for predicting no change"}}, "known_limit": "Against 12 measured cases on GaN and SiC, ten of this method's conduction edges were within about 0.8 eV, as often high as low. MgO's was about 3 eV too low, and that of an oxide of Al and Ti 1.5 eV too high. So a change in the barrier for electrons between insulators was no better than predicting none.", "caveats": ["By our own rule, a cell is partly crystallised if its cations' strongest Bragg peak is over half a perfect crystal's. Glassy ones have 0.15 to 0.4 of it, and some lie between.", "The hybrid's gaps of these glasses can miss those of real films by about 2 eV either way. Silica's is 9.9 eV against a measured 8.9 (Afanas'ev and Stesmans, 2000), and MgO's barriers on GaN are 2.3 eV for holes and 0.1 for electrons, against a measured 1.2 and 2.8 (Supardan and colleagues, 2019)."], "against_photoemission": "This very pair wasn't compared. In the check's Al₂O₃ on 4H-SiC, the insulator's conduction edge over the channel's valence edge is 0.82 eV below one group's measured value, and the barrier for holes is 0.71 eV above one group's measured value. In the check's Al₂Hf₂O₇ on 4H-SiC, the insulator's conduction edge over the channel's valence edge is 0.24 eV below one group's measured value, and the barrier for holes is 1.01 eV above one group's measured value. This design may miss by another amount.", "percent_of_stacks_with_a_gap": 40.0, "channel_gap_ev": 3.137, "values": {"electron_barrier_ev": null, "hole_barrier_ev": null, "insulator_gap_ev": 6.79, "density_g_cm3": 3.195, "optical_permittivity": 2.501}, "standard_errors_of_sampling": {"electron_barrier_ev": 0.196, "hole_barrier_ev": 0.222, "insulator_gap_ev": 0.118, "density_g_cm3": 0.036, "optical_permittivity": 0.026}, "partly_crystallised_but_counted_with_the_rest": {"stacks": "0 of 10", "cells_of_the_glass": "0 of 6"}, "definitions": "The barrier for holes is the channel's valence edge less the insulator's, and that for electrons is the insulator's conduction edge less the channel's. By our own rule, the glass's valence edge passes over one filled level for every 20 anions, which in oxides usually puts it 0.2 to 0.7 eV under the highest, and with nitrogen can put it further. Its conduction edge passes over up to as many empty levels that are spread over fewer than ten atoms.", "notes_on_the_results": {"why_null": "Most of this design's stacks have no gap, so charge can cross their interfaces and pin the line-up. The mean barriers are left null, as are those of each stack with no gap."}, "run_times": ["r²SCAN and HSE06 on the channel's crystal in our DFT code (8 atoms): 8 s on 16 vCPUs (Intel Xeon).", "melt, quench and vibrations of the glass with PET-MAD, 6 runs (121 atoms): 3,716 to 3,879 s each on 4 vCPUs (AMD EPYC).", "r²SCAN relaxation of the glass in our DFT code, 6 runs (121 atoms): 170 to 587 s each on 16 vCPUs (AMD EPYC, Intel Xeon).", "levels of the glass in our DFT code, once with HSE06 and twice with dielectric-dependent PBE0, 6 runs (121 atoms): 421 to 585 s each on 16 vCPUs (AMD EPYC, Intel Xeon).", "melt and quench of the insulator on the channel with PET-MAD, 10 runs (290 atoms): 1,272 to 2,353 s each on 16 vCPUs (AMD EPYC).", "r²SCAN relaxation of the stack in our DFT code, 10 runs (386 atoms): 254 to 558 s each on 16 vCPUs (AMD EPYC, Intel Xeon)."]}